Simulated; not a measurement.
{"step": "Rh(C2H4)2(acac)* → Rh(C2H4)(acac)* + C2H4*", "covered_by": "C2H5*, 8 in the cell, or 5.1 a nm²", "abbreviations": {"acac": "acetylacetonate, C5H7O2"}, "face": "Rh(111)", "about": "Part of a network of reactions for the thermal atomic layer deposition of Rh on itself. The slab was cut from the crystal at rev-vdW-DF2's lattice (a = 3.811 Å), and is 6.6 Å thick, with its lowest 50% of atoms held. In rev-vdW-DF2's tests of this slab with Cl, CO and an adatom, a finer k-mesh than the energies' moved an energy of adsorption by up to 0.01 eV (0.6%), a wider cell (where the site was the same) by 0.04 eV (2.1%), and more held layers by 0.06 eV (3.0%), where the percentages are of those energies' mean size. The clean slab has no moment in rev-vdW-DF2, but r²SCAN+rVV10 has a magnetic state that is 3 meV an atom lower, which isn't used.", "method": "Plane-wave PAW DFT in our DFT code. rev-vdW-DF2 made the structures and vibrations, from starts that learned potentials proposed, and r²SCAN+rVV10, optB88-vdW and RPBE are single points on those structures. optB88-vdW is close kin to rev-vdW-DF2, so their agreement shows little. RPBE has no dispersion, so it binds large fragments too weakly, to the slab and to each other. A star marks what is adsorbed. Energies are electronic, with no zero-point energy unless they say so. PET-MAD ran with D3 dispersion. The slab is Rh100, with its lowest 50 atoms held, in a cell of 1.57 nm² by 30 Å, with a dipole correction. Its k-mesh is 2×2 shifted for structures and 3×3 for energies, which are extrapolated from a Gaussian smearing of 0.2 eV. Each energy had a search for lower electronic states. rev-vdW-DF2's also tested for a magnet, and the other methods have spin only where it found one. In a bond or a structure the slab's atoms are marked (s) and the layer's (l), and z is from the slab's highest atom under the layer alone. Atoms count as bonded within 1.22 times the sum of their covalent radii plus 0.1 Å, and hollows of different stacking aren't told apart. Wavenumbers are with the slab held still, so by the reduced mass the stretch of a bond to one of its atoms is too low, by up to about half where that atom is much the lighter. The layer is held still too, so the stretch of a heavy atom's bond to one of its light atoms can be several times too low. The layer's copies are spectators, and whatever the equation names is added to them. Every structure has that same count, which stay whole on the slab but are arranged anew, and its energy is taken against the layer alone, as its own search arranged it, which needn't be the lowest way. What is added can squeeze the spectators into the rest of a small cell, which can cost more than on a wide face at this coverage. Only a metal atom that is added, bare or in a complex, may bond to spectators, and not if one of its ligands is their like. Any other bond to one counts as another species, and so as another step. Whether such a layer would form, or last at a process's temperature, isn't tested here. Each reactant and product is at its lowest found, in a cell of its own with the whole layer. But Rh(C2H4)2(acac)* was sought by landing the free molecule, so a lower form may lie behind a barrier. A path may pass through such a form, and the values still count from the given one.", "the_layer_alone_in_rev-vdW-DF2": {"copies_by_their_bonds": {"C to 1 Rh": 6, "C to 2 Rh; H to 1 Rh": 2}}, "search": "The learned potential PET-MAD began 32 scans, tried tops in 176 further arrangements of the spectators, and refined the lowest. DFT tried 2 of its lowest paths, and a lower one may exist. Moves between sites, of the spectators too, are taken to be faster than the step.", "known_errors": ["Against 15 barriers of small molecules on Ru, Rh, Ir and NiAl, derived from measurements (three are those of functionals that match molecular beams, one of them RPBE), the mean absolute error was 0.41 eV (46% of the mean size) in rev-vdW-DF2, 0.50 (55%) in r²SCAN+rVV10, 0.35 (39%) in optB88-vdW and 0.16 (18%) in RPBE. On average rev-vdW-DF2 put the 7 from the gas 0.56 eV (77%) too low, the 5 splittings on the surface 0.29 eV (31%) too low and the 3 recombinations 0.28 eV (22%) too high. In rev-vdW-DF2, 29 differences between them of over 0.2 eV (0.87 on average) were 58% off, and 86% had the right sign. So rev-vdW-DF2 missed our pass mark (0.2 eV and 25%, with differences under 50% off and 85% right in sign). RPBE met it. Trends between faces are barely tested. No measured case had a halogen, a precursor or a large ligand, or was on Mo or a silicide.", "In all 26 whole reactions that were checked against tabulated enthalpies (of metal halides, carbonyls and RuO₄), all four methods put the way from the gaseous precursor to the film too far uphill, by a mean 1.6 to 1.9 eV a molecule (47% to 57% of the mean size). Their spread doesn't show this error, and how it's shared among the steps is unknown.", "That check is of clean faces. Among spectators only two values were checked, water's binding among O on Ru and CO's barrier to burning among O on Rh (with 0.44 of a layer, against the measured 0.5), and the mean absolute error was 0.18 eV (20% of the mean size) in rev-vdW-DF2, 0.33 (37%) in r²SCAN+rVV10, 0.18 (21%) in optB88-vdW and 0.27 (30%) in RPBE. These are too few for a pass.", "A lower arrangement may exist. A fragment that is no step's reactant has seldom had such a start.", "Of 161 random states and tops on covered faces, a search twice as long from another seed found one lower by over 0.1 eV for 29 (18%), by 1.12 eV at most, and only a higher one for 25. It found one for 1 of the 2 that had none.", "In 14 random cases with no spin in the narrower cells, VASP's r²SCAN+rVV10 gave the saddles' heights over their two ends within 0.008 eV of this program's on average (1.0% of their mean size), and 0.04 eV at worst."], "outcome": "On the lowest proposed path DFT found no saddle, and its products relaxed straight back to the reactants. The path may rise further, so the barrier is a lower bound for it. The top is no stationary point: DFT relaxed it with its reacting coordinates held where PET-MAD's path was highest, and with springs on any other bond within the adsorbate that was about to part.", "top_above_the_reactants_eV": {"covered": {"rev-vdW-DF2": 1.43, "r²SCAN+rVV10": 1.21, "optB88-vdW": 1.46, "RPBE": 2.62, "range": "1.41 eV, 84% of their mean size (0.25 eV without RPBE)"}, "clean": {"rev-vdW-DF2": 0.38, "r²SCAN+rVV10": 0.44, "optB88-vdW": 0.43, "RPBE": 0.51}}, "top_above_the_free_molecule_eV": {"covered": {"rev-vdW-DF2": 0.73, "r²SCAN+rVV10": 0.42, "optB88-vdW": 0.5, "RPBE": 3.0, "range": "2.58 eV, 222% of their mean size (0.31 eV without RPBE)", "signs": "agree"}, "clean": {"rev-vdW-DF2": -2.08, "r²SCAN+rVV10": -2.67, "optB88-vdW": -2.06, "RPBE": 0.98}}, "rates": {"about": "By transition-state theory, at kT/h over the highest in free energy of the top and the two sides, with no tunnelling, diffusion or count of equivalent paths. Where two fragments meet, a constant is per site, and is to be multiplied by both coverages. The adsorbate's atoms vibrate harmonically on a rigid slab, with imaginary modes and those under 50 cm⁻¹ raised to that, which understates the entropy of what is loosely bound. They leave out the layer's own vibrations and the entropy of its arrangements. The products apart have no energy here, so no rise to them is counted.", "°C": [200, 300, 400], "forward": {"rev-vdW-DF2_zero_point_change_to_the_top_eV": -0.05, "rev-vdW-DF2_prefactor_over_the_top_at_300_°C_per_s": "1.0e+12", "log10_rate_constant_per_s": {"rev-vdW-DF2": [-2.7, -0.1, 1.7], "r²SCAN+rVV10": [-0.3, 1.9, 3.4], "optB88-vdW": [-3.1, -0.4, 1.5], "RPBE": [-15.4, -10.6, -7.2], "range": [15.1, 12.5, 10.6], "range_without_RPBE": [2.8, 2.3, 1.9]}}, "from_the_gas": {"about": "Of an ideal gas that is trapped at every collision, and then either leaves or takes this step, on 15 sites a nm². It assumes a free way to where the path begins, which may be a ready hole in the layer, so the real chance may be orders of magnitude lower.", "collisions_per_site_and_s_at_10_Pa": [5000.0, 4600.0, 4200.0], "log10_chance_per_collision_if_the_way_in_is_free": {"rev-vdW-DF2": [-13.8, -12.3, -11.2], "r²SCAN+rVV10": [-10.4, -9.5, -8.8], "optB88-vdW": [-11.3, -10.2, -9.4], "RPBE": [-38.0, -32.3, -28.2], "range": [27.6, 22.8, 19.4], "range_without_RPBE": [3.4, 2.8, 2.4]}}}, "in_rev-vdW-DF2": {"apart": {"Rh(C2H4)2(acac)*": "it lies clear of the slab"}, "along_the_path": {"before": {"eV_against_the_top_on_the_structures_mesh": -1.16, "parting_Rh1–C8_Å": 2.12, "bonded": "it lies clear of the slab"}, "top": {"eV_against_the_top_on_the_structures_mesh": 0.0, "parting_Rh1–C8_Å": 2.9, "bonded": "C to 1 Rh (×2)"}}, "at_the_top": {"bonds_to_the_slab_Å": {"C8–Rh(s)": [2.21], "C11–Rh(s)": [2.17]}, "own_bonds_Å": {"Rh1–C2": 2.12, "Rh1–C5": 2.09, "C2–C5": 1.4, "C8–C11": 1.42, "C14–C18": 1.51, "Rh1–O19": 1.96, "C18–O19": 1.29, "C18–C20": 1.4, "C20–C22": 1.41, "C22–C23": 1.51, "Rh1–O27": 2.02, "C22–O27": 1.28}, "bader_charge_e": -0.08, "bader_charges_e": {"Rh1": 0.67, "C2": -0.1, "C5": -0.09, "C8": -0.16, "C11": -0.12, "C14": 0.03, "C18": 0.7, "O19": -1.02, "C20": -0.05, "C22": 0.75, "C23": 0.02, "O27": -1.1}, "work_function_eV": {"the_layer_alone": 4.28, "with_it": 3.95}, "wavenumbers_cm-1": "18i 34 36 38 51 69 87 90 116 134 147 148 170 181 188 193 202 238 261 267 302 373 414 424 457 492 524 610 646 647 678 685 773 800 808 828 867 883 890 927 932 935 945 1001 1009 1014 1016 1160 1178 1185 1186 1222 1256 1345 1348 1373 1385 1414 1416 1421 1423 1440 1442 1486 1503 1515 2929 2949 2950 2993 3007 3017 3028 3031 3051 3052 3069 3106 3108 3115 3134", "to_the_nearest_spectators_Å": ["H9–H(l) 1.93", "H4–H(l) 1.94", "H13–H(l) 1.95"], "structure_Å": "Rh1 0.00 0.00 4.81; C2 1.70 -1.24 4.56; H3 1.45 -2.27 4.83; H4 2.14 -1.12 3.56; C5 1.94 -0.28 5.56; H6 2.54 0.61 5.35; H7 1.87 -0.56 6.61; C8 -0.02 0.70 2.00; H9 -0.93 1.21 2.30; H10 -0.07 -0.40 2.02; C11 1.24 1.34 2.19; H12 2.14 0.74 2.33; H13 1.26 2.32 2.65; C14 -2.25 -2.79 7.03; H15 -1.52 -3.01 7.82; H16 -2.20 -3.61 6.30; H17 -3.26 -2.77 7.47; C18 -1.91 -1.49 6.35; O19 -0.69 -1.43 5.95; C20 -2.89 -0.50 6.20; H21 -3.85 -0.68 6.68; C22 -2.75 0.71 5.50; C23 -3.86 1.73 5.56; H24 -3.49 2.63 6.06; H25 -4.16 2.02 4.54; H26 -4.74 1.35 6.10; O27 -1.73 1.04 4.79; Rh(s) 0.74 1.52 0.09; H(l) -2.53 2.27 2.44; H(l) 3.34 -1.37 2.06; H(l) 2.25 3.96 2.25"}}, "notes": ["Rh(C2H4)2(acac)* is bound differently on the clean face (Rh to 2 Rh; C to 1 Rh (×3); O to 1 Rh (×2)), so the two faces' values are of unlike states.", "On the clean face, the reactants are still whole on both sides of the saddle, so it only changes how they're bound.", "The two faces' tops are bound in unlike ways, so their difference includes a change of path.", "In RPBE the reactant lies above the free molecule at this structure, so barriers and rates from that state mean little there."], "doubts": ["Some of these results are doubtful; see the notes after them."], "notes_on_the_results": {"doubts": ["On PET-MAD 12 of 112 starts of Rh(C2H4)2(acac)* on the clean face broke up, so it may split as it lands. Its state is only the lowest that stayed whole.", "Another path has a saddle in rev-vdW-DF2, at +0.75 eV from this top."]}, "run_times": ["a search for a fragment's layers with the learned potential PET-MAD (212 atoms): 8,177 s on 16 vCPUs (AMD EPYC).", "anneals by molecular dynamics, and relaxations with a learned potential, and not DFT (156 atoms): 129 s on one shared H100.", "relaxations with a learned potential, and not DFT (156 atoms): 2 s on one shared H100.", "rev-vdW-DF2 relaxation of a slab in our DFT code, 4 runs (156 atoms): 274 to 561 s each on 16 vCPUs (AMD EPYC).", "rev-vdW-DF2 single point on a slab in our DFT code, with a search for lower electronic states, 2 runs (156 atoms): 100 to 1,201 s each on 16 vCPUs (AMD EPYC).", "a search for a fragment's poses with the learned potential PET-MAD (127 atoms): 2,050 s on 16 vCPUs (AMD EPYC).", "a search for a step's saddles with the learned potential PET-MAD, 2 runs (127 to 183 atoms): 3,416 to 12,871 s each on 16 vCPUs (AMD EPYC, Intel Xeon).", "a search for a fragment's poses among spectators with the learned potential PET-MAD (183 atoms): 2,463 s on 16 vCPUs (Intel Xeon).", "rev-vdW-DF2 search for a saddle and its ends in our DFT code, with the learned potential PET-MAD choosing the steps (183 atoms): 7,180 s on 16 vCPUs (AMD EPYC).", "a run of our DFT code that needed more memory, 2 runs (156 to 183 atoms): 386 to 483 s each on 16 vCPUs (AMD EPYC, Intel Xeon).", "rev-vdW-DF2 single point on a slab in our DFT code, with a search for lower electronic states, 2 runs (156 to 183 atoms): 685 to 752 s each on 32 vCPUs (AMD EPYC).", "r²SCAN+rVV10 single point on a slab in our DFT code, with a search for lower electronic states, 2 runs (156 to 183 atoms): 756 to 861 s each on 16 vCPUs (AMD EPYC, Intel Xeon).", "optB88-vdW single point on a slab in our DFT code, with a search for lower electronic states, 2 runs (156 to 183 atoms): 243 to 351 s each on 16 vCPUs (AMD EPYC, Intel Xeon).", "RPBE single point on a slab in our DFT code, with a search for lower electronic states, 2 runs (156 to 183 atoms): 184 to 291 s each on 16 vCPUs (AMD EPYC, Intel Xeon).", "rev-vdW-DF2 force constants of an adsorbate by finite differences in our DFT code, 5 runs (183 atoms): 2,195 to 4,250 s each on 16 vCPUs (Intel Xeon)."]}